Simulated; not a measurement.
{"formula": "Fe3Co", "space_group": "P4/nmm", "property": "plasma frequency and Fermi velocity", "method": {"name": "r²SCAN", "program": "The DFT code and BoltzTraP2 26.3.1", "known_error": "In our tests on 28 metals, its plasma frequencies missed the measured ones by 13% in the median and were mostly too high, most of all in the magnets Fe and FeSn, at 1.7 and 2.6 times the measured."}, "notes": ["BoltzTraP2 interpolated the bands from 540 irreducible k-points. The sums over the Fermi surface are at 300 K, without spin–orbit coupling. The plasma frequency is Drude's, unscreened. All electrons are taken to have one mean free path λ, which isn't calculated. Correlations that make electrons heavier are left out.", "These are the figures of the magnetic order that is given, and can change much with that order.", "The remaining notes are on the crystal's structure and ground state.", "r²SCAN can give a metal moments that are too large, or that the real one lacks, and can choose the wrong order."], "structure": {"origin_choice": 2, "cell": {"a": 2.831, "c": 11.488}, "sites": [["Fe", "2c", 0.25, 0.25, 0.0622], ["Fe", "2c", 0.25, 0.25, 0.5653], ["Fe", "2c", 0.25, 0.25, 0.81], ["Co", "2c", 0.25, 0.25, 0.3133]], "relaxed_in": "r²SCAN", "starting_structure": "a calculated one from the Alexandria database"}, "values": {"plasma_frequency_eV": 6.04, "rms_fermi_velocity_1e5_m_per_s": 6.53, "resistivity_times_mean_free_path_1e-16_ohm_m2": 10.9, "lowest_plasma_frequency_eV": 6.03, "highest_plasma_frequency_eV": 6.06, "resistivity_times_mean_free_path_along_best_axis_1e-16_ohm_m2": 9.97, "resistivity_times_mean_free_path_along_worst_axis_1e-16_ohm_m2": 13.2, "spin_polarisation_of_current_percent": 65}, "ground_state": {"method": "r²SCAN", "program": "dft", "energy_above_hull_meV_per_atom": 0, "magnetic_order": "ferromagnetic"}, "notes_on_the_results": {"notes": ["The plasma frequency is 6.03 eV in the ab plane and 6.06 along c, with a root mean square of 6.04.", "The resistivity times λ is 9.97 × 10⁻¹⁶ Ω m² in the ab plane and 13.2 along c, with a harmonic mean of 10.9.", "The mean plasma frequency is 5.48 eV for the majority spin and 2.54 eV for the minority spin, which add in squares. In these sums the two spins have 0.13 and 0.25 states per eV and atom, with root-mean-square velocities of 10.1 and 3.40 × 10⁵ m/s. With one relaxation time, the current's spin polarisation is 65%, in favour of the majority spin."]}, "run_times": {"this_property": ["r²SCAN single point with band energies, 6 runs (8 atoms, 864 k-points, spin-polarised): from 13 s (bands at 90 k-points) to 18 s (bands at 270 k-points) on 16 vCPUs (AMD EPYC), summing to 1.7 min.", "BoltzTraP2, band interpolation and Boltzmann transport, 3 runs (8 atoms, 16 bands): from 28 s (90 irreducible k-points) to 32 s (540 irreducible k-points) on 4 vCPUs (Intel Xeon), summing to 90 s.", "Together these used 33 vCPU-minutes."]}}